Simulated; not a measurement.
{"material": "amorphous Nd₀.₆Sc₀.₄O₁.₂₉N₀.₁₄ on monolayer WSe₂", "family": "amorphous insulators on monolayer channels", "design": {"channel": "WSe2", "host": "Nd", "guest": "Sc", "share": 0.4, "nitrogen": 0.1}, "what": "one periodic stack of amorphous Nd₀.₆Sc₀.₄O₁.₂₉N₀.₁₄ and monolayer WSe₂, with two interfaces", "formula": "Nd30Sc20W12H8N8O67Se24", "method": "A stack is periodic, with one perfect trigonal prismatic sheet of 12 formula units between the two faces of a film of the insulator. The film was melted and quenched alone by the learned potential PET-MAD, with every mass set to 25 u, and four hydrogens on each face, which extra anions balance (two H₂O in an oxide). Restraints kept it within 21 Å, the anions apart, and each hydrogen on an anion near its face. That potential, with D3's dispersion, laid the sheet on the film and set the stack's height. Then r²SCAN+rVV10 relaxed its atoms for up to about eight steps at Γ, and r²SCAN at one other k-point lined up the sheet and the film's middle by the potentials at their atoms. The insulator's edges are medians over 6 cells of the glass alone, which PET-MAD quenched and r²SCAN relaxed. They are from PBE0 with 1/ε∞ of exact exchange, in one snapshot of PET-MAD's zero-point and 300 K vibrations. The sheet is cut from the 2H crystal, as r²SCAN+rVV10 relaxes that. Its edges are the free sheet's in HSE06, each moved as spin–orbit coupling moves r²SCAN's. The code is our DFT code, but for the crystal, the spin–orbit shifts and the glass's ε∞, which are VASP's.", "check_against_measurements": {"summary": "This method failed its check, against 20 barriers for holes by photoemission on MoS₂ and WS₂ of one or more layers. A change of insulator was 1.31 eV off (root mean square), where 0.5 was allowed and predicting no change gives 1.28. The values were 1.0 eV off, and the worst, one each of TiO₂ and ZnO, 2.5 eV. Three changes of channel on silica were 0.95 eV off, against 0.57. Six conduction edges by internal photoemission were from 0.4 eV too low to 1.4 eV too high. These figures are from before hydrogen was tethered to the anions in the melt. The channel's gap, which the barrier for electrons subtracts, is unchecked, as are the density, the permittivity and the bonds.", "properties": {}}, "known_limit": "Where our DFT code holds a lanthanide's 4f shell in the core, it uses pslibrary's PAW files with an added f projector. That projector was set by agreement with VASP, so a repeat in VASP isn't wholly independent.", "caveats": ["The barriers rest on the dipoles of the film's faces, which the potential and the assumed amount of hydrogen set, and the standard errors leave that out. The potential feels no long-range field, and nothing keeps a film unpolarised. So a stack's barriers are for the film's middle, between faces whose own can differ by 2 eV. An insulator that is grown on a sheet may meet it quite differently, and its screening of the sheet's gap isn't included.", "A stack has a gap if r²SCAN gives it over 0.3 eV at its one k-point. The others are averaged in, and the mean is unsound if they are the majority.", "The learned potential treated Nd as La. DFT has Nd with its 4f shell in the core, so the edges leave out any 4f levels.", "By our own rule, a cell is partly crystallised if its cations' strongest Bragg peak is over half a perfect crystal's. Glassy ones have 0.15 to 0.4 of it, and some lie between.", "The hybrid's gaps of these glasses can miss those of real films by about 2 eV either way. Silica's is 9.9 eV against a measured 8.9 (Afanas'ev and Stesmans, 2000).", "The quick quench leaves defects in some films, such as molecules of water, or silicon with under four anions."], "this_stack": {"electron_barrier_ev": 2.222, "hole_barrier_ev": 0.207, "r2scan_gap_at_one_k_point_ev": 0.909}, "mean_of_all_stacks": {"electron_barrier_ev": 2.595, "hole_barrier_ev": -0.166, "percent_with_a_gap": 86.667}, "partly_crystallised": false, "strongest_bragg_peak_of_the_cations": 0.21, "closest_pair_across_without_hydrogen": {"atoms": "Se–O", "angstrom": 3.01}, "hydrogens_on_no_anion": 0, "oxygens_with_two_or_more_hydrogens": 0, "quench_ps": 14.7, "structure_from_learned_potential": {"lattice_angstrom": [[11.424, 0.0, 0.0], [-5.712, 9.894, 0.0], [0.0, 0.0, 25.286]], "sites_fractional": [["W", 0.145, 0.6643, 0.0627], ["Se", 0.8151, 0.3337, 0.9972], ["Se", 0.8134, 0.3323, 0.1291], ["W", 0.3143, 0.0024, 0.0622], ["Se", 0.9797, 0.6645, 0.9967], ["Se", 0.9809, 0.6666, 0.1287], ["W", 0.1484, 0.167, 0.0631], ["Se", 0.8135, 0.831, 0.997], ["Se", 0.8158, 0.8324, 0.1276], ["W", 0.3145, 0.499, 0.0631], ["Se", 0.9825, 0.1687, 0.9977], ["Se", 0.9802, 0.1654, 0.129], ["W", 0.4804, 0.832, 0.0622], ["Se", 0.1471, 0.4973, 0.9977], ["Se", 0.1485, 0.5004, 0.1292], ["W", 0.4819, 0.3337, 0.0632], ["Se", 0.1468, 0.0007, 0.9968], ["Se", 0.1471, 0.9988, 0.1287], ["W", 0.648, 0.665, 0.0628], ["Se", 0.3152, 0.3331, 0.9972], ["Se", 0.3148, 0.3329, 0.1289], ["W", 0.8157, 0.9992, 0.0622], ["Se", 0.4809, 0.6648, 0.9968], ["Se", 0.4817, 0.667, 0.1281], ["W", 0.6482, 0.1675, 0.0622], ["Se", 0.3122, 0.832, 0.9983], ["Se", 0.3127, 0.8345, 0.1264], ["W", 0.8137, 0.4991, 0.0632], ["Se", 0.4817, 0.168, 0.9964], ["Se", 0.4819, 0.1663, 0.1282], ["W", 0.9813, 0.8323, 0.0623], ["Se", 0.6477, 0.4988, 0.997], ["Se", 0.6483, 0.5002, 0.1294], ["W", 0.9805, 0.3334, 0.0637], ["Se", 0.6483, 0.9994, 0.9968], ["Se", 0.6472, 0.9981, 0.1262], ["O", 0.931, 0.2664, 0.7647], ["O", 0.546, 0.524, 0.6103], ["O", 0.4706, 0.3757, 0.7913], ["O", 0.4519, 0.8421, 0.4389], ["O", 0.4102, 0.5955, 0.7057], ["Sc", 0.8165, 0.4115, 0.4193], ["Sc", 0.8935, 0.912, 0.2778], ["Sc", 0.3682, 0.7253, 0.3726], ["Nd", 0.8356, 0.6019, 0.3144], ["Nd", 0.6485, 0.2247, 0.84], ["Nd", 0.2604, 0.1916, 0.4745], ["O", 0.1009, 0.9827, 0.8401], ["Sc", 0.1078, 0.1052, 0.3569], ["Nd", 0.4456, 0.4038, 0.6918], ["O", 0.9902, 0.3963, 0.5566], ["N", 0.8525, 0.6781, 0.8405], ["Nd", 0.7919, 0.3625, 0.7032], ["O", 0.6978, 0.3377, 0.4852], ["N", 0.73, 0.7648, 0.4689], ["O", 0.7293, 0.0739, 0.8418], ["O", 0.6847, 0.8497, 0.6773], ["Sc", 0.7916, 0.279, 0.2839], ["O", 0.1471, 0.0295, 0.5435], ["Nd", 0.048, 0.5954, 0.6083], ["Nd", 0.9919, 0.5608, 0.815], ["Sc", 0.1548, 0.8204, 0.7137], ["Sc", 0.3722, 0.4388, 0.5649], ["Nd", 0.6253, 0.534, 0.4454], ["Nd", 0.2682, 0.9167, 0.5519], ["O", 0.5733, 0.2993, 0.6677], ["O", 0.3919, 0.0713, 0.2559], ["O", 0.2066, 0.3053, 0.8496], ["N", 0.4057, 0.8087, 0.2395], ["Sc", 0.2131, 0.5932, 0.7082], ["O", 0.6662, 0.6023, 0.7292], ["Nd", 0.5434, 0.7742, 0.5007], ["Nd", 0.7412, 0.0454, 0.747], ["Sc", 0.5842, 0.726, 0.7498], ["O", 0.1934, 0.3385, 0.5233], ["Nd", 0.7217, 0.8751, 0.3877], ["O", 0.7715, 0.8744, 0.7876], ["O", 0.3185, 0.2398, 0.379], ["Sc", 0.0718, 0.2905, 0.7133], ["O", 0.4474, 0.583, 0.4099], ["O", 0.8824, 0.8922, 0.6023], ["O", 0.4637, 0.1106, 0.583], ["O", 0.9939, 0.3702, 0.2615], ["O", 0.0933, 0.0876, 0.2726], ["O", 0.9177, 0.1249, 0.5595], ["Nd", 0.6069, 0.3526, 0.5777], ["O", 0.9883, 0.8547, 0.7227], ["O", 0.1766, 0.6086, 0.4032], ["N", 0.1033, 0.4334, 0.6586], ["O", 0.0381, 0.1025, 0.436], ["Sc", 0.4984, 0.9676, 0.2879], ["Sc", 0.3536, 0.7507, 0.808], ["O", 0.6837, 0.0964, 0.2441], ["Nd", 0.1683, 0.8632, 0.2751], ["O", 0.7547, 0.4301, 0.7856], ["O", 0.9805, 0.1328, 0.6648], ["Nd", 0.7932, 0.2064, 0.5188], ["O", 0.8916, 0.3679, 0.8689], ["O", 0.7412, 0.075, 0.438], ["O", 0.727, 0.1348, 0.657], ["O", 0.5131, 0.8582, 0.761], ["Sc", 0.6572, 0.5385, 0.8031], ["O", 0.4099, 0.1079, 0.8544], ["Nd", 0.1212, 0.7814, 0.4146], ["N", 0.1197, 0.3133, 0.3511], ["O", 0.14, 0.7, 0.5155], ["Sc", 0.3342, 0.457, 0.8063], ["O", 0.0814, 0.8174, 0.6262], ["O", 0.396, 0.4173, 0.2846], ["Nd", 0.6669, 0.8541, 0.8706], ["O", 0.7358, 0.8891, 0.2342], ["Sc", 0.7913, 0.0079, 0.6236], ["O", 0.3667, 0.6112, 0.5517], ["Nd", 0.4708, 0.7389, 0.6328], ["O", 0.0819, 0.9148, 0.354], ["O", 0.3403, 0.8922, 0.351], ["O", 0.9017, 0.9981, 0.889], ["O", 0.9491, 0.7844, 0.2528], ["O", 0.261, 0.2965, 0.6204], ["O", 0.3031, 0.0016, 0.4618], ["O", 0.0278, 0.6038, 0.7157], ["O", 0.9429, 0.3421, 0.4522], ["N", 0.2157, 0.8107, 0.7918], ["O", 0.6203, 0.1612, 0.7527], ["O", 0.22, 0.5494, 0.7871], ["Nd", 0.4817, 0.0607, 0.6757], ["O", 0.5475, 0.8407, 0.3309], ["Nd", 0.9224, 0.9463, 0.5137], ["Nd", 0.9778, 0.2328, 0.8599], ["O", 0.7387, 0.7425, 0.3208], ["O", 0.1613, 0.6613, 0.8855], ["Sc", 0.0881, 0.4906, 0.3312], ["O", 0.6309, 0.921, 0.5702], ["O", 0.8904, 0.6072, 0.416], ["O", 0.2979, 0.5763, 0.3156], ["O", 0.8819, 0.3499, 0.3552], ["Sc", 0.3254, 0.4288, 0.3576], ["O", 0.4415, 0.8482, 0.88], ["O", 0.8951, 0.0424, 0.3421], ["Sc", 0.075, 0.2972, 0.5947], ["O", 0.8175, 0.5087, 0.6231], ["Nd", 0.1542, 0.5081, 0.4875], ["Nd", 0.8192, 0.7133, 0.6582], ["Nd", 0.517, 0.6872, 0.2636], ["O", 0.2764, 0.0434, 0.7043], ["O", 0.7161, 0.395, 0.2679], ["Sc", 0.9377, 0.2104, 0.3958], ["Nd", 0.2828, 0.1535, 0.7948], ["O", 0.4652, 0.3838, 0.5105], ["O", 0.5994, 0.1477, 0.3344], ["Nd", 0.2357, 0.9027, 0.8783], ["Nd", 0.1441, 0.2994, 0.2514], ["Nd", 0.5041, 0.0543, 0.4155], ["O", 0.2401, 0.3055, 0.741], ["Sc", 0.937, 0.8582, 0.7984], ["O", 0.0609, 0.6545, 0.3173], ["O", 0.6506, 0.4181, 0.3761], ["Nd", 0.1181, 0.0412, 0.6413], ["N", 0.2963, 0.7748, 0.6618], ["Nd", 0.5004, 0.2858, 0.3076], ["N", 0.5198, 0.6383, 0.8237], ["H", 0.4078, 0.0846, 0.2182], ["H", 0.3424, 0.7481, 0.2107], ["H", 0.674, 0.0906, 0.2061], ["H", 0.7225, 0.9671, 0.2358], ["H", 0.9827, 0.9902, 0.8876], ["H", 0.1421, 0.6024, 0.9155], ["H", 0.8647, 0.6937, 0.8805], ["H", 0.3939, 0.7813, 0.907]]}, "structure_after_r2scan": {"lattice_angstrom": [[11.424, 0.0, 0.0], [-5.712, 9.894, 0.0], [0.0, 0.0, 25.286]], "sites_fractional": [["W", 0.1308, 0.6438, 0.0632], ["Se", 0.7996, 0.311, 0.9975], ["Se", 0.7984, 0.3111, 0.1301], ["W", 0.2987, 0.9782, 0.0633], ["Se", 0.9641, 0.6421, 0.9967], ["Se", 0.9652, 0.6442, 0.1299], ["W", 0.1322, 0.1449, 0.0638], ["Se", 0.7983, 0.81, 0.9968], ["Se", 0.8007, 0.8101, 0.129], ["W", 0.2989, 0.4774, 0.0638], ["Se", 0.9663, 0.1463, 0.998], ["Se", 0.965, 0.1437, 0.1305], ["W", 0.4649, 0.811, 0.0633], ["Se", 0.1317, 0.4761, 0.9978], ["Se", 0.1328, 0.4787, 0.1302], ["W", 0.4658, 0.3115, 0.0637], ["Se", 0.1318, 0.9784, 0.9971], ["Se", 0.1312, 0.9761, 0.1294], ["W", 0.6328, 0.6439, 0.0634], ["Se", 0.299, 0.3112, 0.9975], ["Se", 0.2987, 0.3108, 0.1302], ["W", 0.7998, 0.9771, 0.0632], ["Se", 0.4652, 0.6437, 0.9974], ["Se", 0.4664, 0.6454, 0.1298], ["W", 0.6332, 0.1438, 0.0634], ["Se", 0.2973, 0.8111, 0.9979], ["Se", 0.2981, 0.8115, 0.1291], ["W", 0.7983, 0.4773, 0.0637], ["Se", 0.4667, 0.1453, 0.9974], ["Se", 0.4663, 0.1441, 0.1292], ["W", 0.9653, 0.8092, 0.0628], ["Se", 0.6319, 0.477, 0.9972], ["Se", 0.6324, 0.478, 0.1301], ["W", 0.9654, 0.3112, 0.0645], ["Se", 0.6332, 0.977, 0.9969], ["Se", 0.6313, 0.975, 0.1287], ["O", 0.9326, 0.2676, 0.7613], ["O", 0.5514, 0.5288, 0.6081], ["O", 0.4765, 0.3767, 0.7857], ["O", 0.4882, 0.8539, 0.4366], ["O", 0.4165, 0.6047, 0.7053], ["Sc", 0.8207, 0.4194, 0.4197], ["Sc", 0.8905, 0.9166, 0.2818], ["Sc", 0.3779, 0.7293, 0.3756], ["Nd", 0.844, 0.6139, 0.3192], ["Nd", 0.6469, 0.2299, 0.831], ["Nd", 0.2672, 0.1938, 0.4774], ["O", 0.0995, 0.987, 0.8354], ["Sc", 0.1132, 0.1097, 0.3622], ["Nd", 0.4523, 0.4124, 0.6893], ["O", 0.9982, 0.4045, 0.5561], ["N", 0.8635, 0.6793, 0.8343], ["Nd", 0.7931, 0.3655, 0.6985], ["O", 0.7043, 0.3496, 0.4865], ["N", 0.7361, 0.7749, 0.4703], ["O", 0.7306, 0.087, 0.8368], ["O", 0.6755, 0.8661, 0.6785], ["Sc", 0.8044, 0.2926, 0.2842], ["O", 0.1485, 0.0352, 0.5451], ["Nd", 0.0547, 0.5979, 0.6078], ["Nd", 0.9921, 0.5618, 0.8111], ["Sc", 0.1641, 0.8293, 0.7094], ["Sc", 0.3748, 0.4408, 0.5643], ["Nd", 0.6277, 0.5434, 0.446], ["Nd", 0.2669, 0.9218, 0.5542], ["O", 0.5774, 0.3097, 0.6648], ["O", 0.3919, 0.0793, 0.2626], ["O", 0.2059, 0.2998, 0.8434], ["N", 0.4154, 0.8197, 0.2383], ["Sc", 0.2194, 0.6013, 0.7072], ["O", 0.6765, 0.6123, 0.7247], ["Nd", 0.5484, 0.775, 0.5042], ["Nd", 0.7393, 0.0516, 0.7433], ["Sc", 0.5929, 0.7333, 0.7472], ["O", 0.1981, 0.3403, 0.5221], ["Nd", 0.7202, 0.8851, 0.3915], ["O", 0.7845, 0.8892, 0.7845], ["O", 0.3282, 0.2481, 0.3828], ["Sc", 0.0788, 0.2973, 0.7111], ["O", 0.4547, 0.5867, 0.4121], ["O", 0.8801, 0.8952, 0.6026], ["O", 0.4705, 0.1213, 0.5787], ["O", 0.0042, 0.3785, 0.2621], ["O", 0.0979, 0.0859, 0.2775], ["O", 0.9159, 0.1287, 0.5579], ["Nd", 0.611, 0.3631, 0.5755], ["O", 0.9947, 0.8631, 0.7159], ["O", 0.1882, 0.6125, 0.4057], ["N", 0.1141, 0.4428, 0.6564], ["O", 0.0486, 0.1138, 0.4392], ["Sc", 0.5018, 0.9755, 0.2916], ["Sc", 0.3512, 0.7474, 0.8093], ["O", 0.6847, 0.1058, 0.2467], ["Nd", 0.1693, 0.8823, 0.2857], ["O", 0.7613, 0.432, 0.7806], ["O", 0.9852, 0.1426, 0.6614], ["Nd", 0.8052, 0.2224, 0.5168], ["O", 0.9003, 0.3749, 0.8672], ["O", 0.7522, 0.0921, 0.4381], ["O", 0.7336, 0.148, 0.6543], ["O", 0.53, 0.8622, 0.7756], ["Sc", 0.6626, 0.5431, 0.7988], ["O", 0.4124, 0.1124, 0.8496], ["Nd", 0.1321, 0.7818, 0.4189], ["N", 0.1286, 0.3183, 0.3512], ["O", 0.1535, 0.7063, 0.5167], ["Sc", 0.3399, 0.4571, 0.8032], ["O", 0.087, 0.821, 0.6222], ["O", 0.3992, 0.4194, 0.2859], ["Nd", 0.6611, 0.867, 0.861], ["O", 0.7355, 0.8907, 0.2338], ["Sc", 0.7893, 0.013, 0.6219], ["O", 0.3682, 0.6129, 0.5513], ["Nd", 0.4702, 0.7414, 0.6312], ["O", 0.0941, 0.9228, 0.3625], ["O", 0.3453, 0.8924, 0.356], ["O", 0.8896, 0.005, 0.8928], ["O", 0.9532, 0.7939, 0.2579], ["O", 0.2676, 0.2981, 0.6198], ["O", 0.3053, 0.0002, 0.4642], ["O", 0.0328, 0.6102, 0.7111], ["O", 0.9529, 0.355, 0.4523], ["N", 0.2192, 0.8117, 0.7881], ["O", 0.6175, 0.1627, 0.7462], ["O", 0.2218, 0.5496, 0.7853], ["Nd", 0.4873, 0.0765, 0.669], ["O", 0.5543, 0.8489, 0.3313], ["Nd", 0.9274, 0.9581, 0.5145], ["Nd", 0.9714, 0.2306, 0.8518], ["O", 0.7394, 0.748, 0.3244], ["O", 0.1525, 0.6675, 0.8843], ["Sc", 0.0979, 0.5026, 0.3312], ["O", 0.6254, 0.9217, 0.5712], ["O", 0.9016, 0.6157, 0.416], ["O", 0.3079, 0.5843, 0.3167], ["O", 0.8909, 0.3589, 0.3556], ["Sc", 0.3339, 0.4325, 0.3603], ["O", 0.4352, 0.843, 0.8819], ["O", 0.8999, 0.0477, 0.346], ["Sc", 0.0778, 0.2993, 0.5935], ["O", 0.8246, 0.5138, 0.6201], ["Nd", 0.1616, 0.5132, 0.4896], ["Nd", 0.8309, 0.7135, 0.6543], ["Nd", 0.5231, 0.6954, 0.2681], ["O", 0.28, 0.0506, 0.701], ["O", 0.7272, 0.4094, 0.2716], ["Sc", 0.9436, 0.219, 0.3971], ["Nd", 0.2846, 0.1593, 0.7909], ["O", 0.4703, 0.3899, 0.5088], ["O", 0.5965, 0.1529, 0.3395], ["Nd", 0.2332, 0.9062, 0.8701], ["Nd", 0.1554, 0.3018, 0.2587], ["Nd", 0.506, 0.0545, 0.4193], ["O", 0.2474, 0.3099, 0.7367], ["Sc", 0.9413, 0.8598, 0.7921], ["O", 0.0699, 0.6644, 0.3202], ["O", 0.6597, 0.4339, 0.3772], ["Nd", 0.1162, 0.0443, 0.6408], ["N", 0.3065, 0.7877, 0.6608], ["Nd", 0.5132, 0.297, 0.3122], ["N", 0.533, 0.635, 0.8208], ["H", 0.4024, 0.0904, 0.2246], ["H", 0.3239, 0.7428, 0.2258], ["H", 0.669, 0.0991, 0.2091], ["H", 0.7208, 0.9677, 0.2343], ["H", 0.9674, 0.9934, 0.8873], ["H", 0.1239, 0.5973, 0.9105], ["H", 0.8726, 0.7055, 0.8736], ["H", 0.3835, 0.7775, 0.9089]]}, "definitions": "The barrier for holes is the channel's valence edge less the insulator's, and that for electrons is the insulator's conduction edge less the channel's. By our own rule, the glass's valence edge passes over one filled level for every 20 anions, which in oxides usually puts it 0.2 to 0.7 eV under the highest, and with nitrogen can put it further. Its conduction edge passes over up to as many empty levels that are spread over fewer than ten atoms.", "run_times": ["r²SCAN and HSE06 on the channel in our DFT code, 2 runs (3 to 12 atoms): 24 to 45 s each on 16 vCPUs (AMD EPYC, Intel Xeon).", "melt, quench and vibrations of the glass with PET-MAD, 6 runs (97 atoms): 1,267 to 1,972 s each on 4 vCPUs (AMD EPYC, Intel Xeon).", "r²SCAN relaxation of the glass in our DFT code, 6 runs (97 atoms): 132 to 431 s each on 16 vCPUs (AMD EPYC, Intel Xeon).", "levels of the glass in our DFT code, once with HSE06 and twice with dielectric-dependent PBE0, 6 runs (97 atoms): 214 to 606 s each on 16 vCPUs (AMD EPYC, Intel Xeon).", "melt and quench of the film with PET-MAD, 16 runs (133 atoms): 885 to 2,456 s each on 4 vCPUs (AMD EPYC, Intel Xeon).", "relaxation of the sheet on the film with PET-MAD and D3, 16 runs (169 atoms): 259 to 741 s each on 4 vCPUs (AMD EPYC, Intel Xeon).", "r²SCAN+rVV10 relaxation of the stack in our DFT code, 15 runs (169 atoms): 97 to 375 s each on 16 vCPUs (AMD EPYC, Intel Xeon).", "r²SCAN+rVV10 relaxation of the stack in our DFT code, with no result as it stopped with an error, 2 runs: 35 to 36 s each on 16 vCPUs (AMD EPYC)."]}